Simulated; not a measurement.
{"formula": "Zr3Fe2Si3", "space_group": "Cmcm", "property": "a calculation that gave no result", "of": {"calculation": "a search for hops in a learned potential", "settings": {"ion": "Si", "by": "interstitial"}}, "method": {"name": "a search for hops in a learned potential, for the crystal as relaxed in r²SCAN", "program": "UPET 0.3.1, and the DFT code"}, "notes": ["The remaining notes are on the crystal's structure and ground state.", "r²SCAN puts the magnetic metals Cr, Fe and Co too low in energy beside many of their compounds, so one that has been made can seem unstable, most of all where that element is among its competing phases.", "r²SCAN can give a metal moments that are too large, or that the real one lacks, and can choose the wrong order."], "caution": "The crystal's structure or ground state is in some doubt; see the notes after the results.", "structure": {"cell": {"a": 3.831, "b": 10.148, "c": 13.158}, "sites": [["Zr", "4c", 0, 0.1327, 0.25], ["Zr", "8f", 0, 0.4227, 0.1157], ["Fe", "8f", 0, 0.2766, 0.5836], ["Si", "4c", 0, 0.8335, 0.25], ["Si", "8f", 0, 0.1099, 0.042]], "relaxed_in": "r²SCAN", "starting_structure": "a calculated one from the Materials Project"}, "ground_state": {"method": "r²SCAN", "program": "dft", "energy_above_hull_meV_per_atom": 27, "magnetic_order": "antiferromagnetic", "kind_of_order_is_decided_in_this_method": false}, "notes_on_the_results": {"notes": ["No barrier is given for interstitial Si in all three directions, since the search in the learned potential failed to reach the saddle of a hop that may decide the barrier. So DFT had no sound path to calculate. The search ran in the learned potential PET-OMat, in a supercell of 64 atoms that repeats every 7.7 Å, with the crystal's lattice held. The interstitial and its saddles were then relaxed again in a cell of 320 atoms (17.1 Å), whose energies are given. The interstitial can rest in several forms. Form A is at (0.50, 0.11, 0.25), with 1 Si at 2.38 Å, 2 Fe at 2.39 Å and 4 Zr at 2.42 to 2.68 Å. Form B, which is 1.22 eV higher, is at (0.50, 0.24, 0.02), with 3 Fe at 2.16 to 2.34 Å and 3 Si at 2.20 to 2.37 Å (1 atom of Fe has moved 1.4 Å). Form C, which is 2.63 eV higher, is at (0.00, 0.32, 0.06), with 3 Fe at 2.13 to 2.20 Å, 3 Si at 2.32 to 2.47 Å and 1 Zr at 2.37 Å (1 atom of Zr has moved 1.1 Å). Form D, which is 2.93 eV higher, is at (0.50, 0.23, 0.61), with 3 Fe at 2.10 to 2.40 Å, 1 Si at 2.18 Å and 2 Zr at 2.32 to 2.50 Å. Form E is 4.29 eV higher. Energies are counted from the interstitial's lowest form. The interstitial's lowest hops are one from form A to form A, of 3.83 Å along a, with its saddle at 2.50 eV; one from form B to form B, of 2.00 Å, at 2.81 eV; one from form C to form D, of 0.91 Å, at 2.99 eV; one from form B to form D, of 1.74 Å along c, at 2.99 eV; one from form B to form D, of 2.27 Å, at 2.99 eV. Of 40 candidate hops, 19 were followed to a saddle. The search dropped 1 of the 40 beforehand, for lying over about 5 eV halfway or for sliding to another resting place. As the potential relaxes them, without DFT, the hops that it followed to a saddle cross the crystal in all three directions at 3.35 eV, which is at best an upper limit. That figure doesn't count as a value. Halfway along, and roughly relaxed by the potential in the smaller cell, 4 hops whose saddles weren't reached lie at 0.02 eV (though its saddle is probably over 2.51), 0.07 eV (though its saddle is probably over 2.51), 1.78 eV (though its saddle is probably over 2.51) and 2.91 eV. The search broke down there, so that is no result. Every barrier, place, length and energy here, but the perfect crystal's, comes from structures that the learned potential relaxed and DFT didn't. Fixed settings of the search for hops, unless a run says otherwise: BFGS relaxes the defect's forms to 0.015 eV/Å or for 150 steps, whichever comes first. Each hop is first relaxed halfway along, in up to 5 of the roomiest ways past the atoms in between. Only hops that may bear on a barrier, and a few more, get a band, by one of those ways. Another way gets one only if its middle lies below that band's top, so a lower way can be missed. A band starts with 5 to 9 images between its ends, and has springs of 1 eV/Å² and the improved tangent. FIRE moves it to 0.3 eV/Å or for 25 steps, and then, with its top image climbing and looser limits for the others, to 0.04 eV/Å or for 80 steps. A band that passes a resting place is split there. A top image that hasn't settled is then moved on its own, by BFGS. A hop is given up if its ends relax to other places, if over 0.12 eV/Å is left on its top image, or if an atom jumps over 2.2 Å between images. In a larger cell BFGS relaxes each form and saddle to 0.01 eV/Å or for 110 steps, with a saddle kept from moving along its unstable mode, or along its band if none is found. It counts as lost there if its fastest atom's distance to one of its 4 nearest neighbours changes by over 0.3 Å. Any band still running 120 minutes into the search is stopped, and so is any relaxation at 180 minutes. Fixed settings of the denser bands in PET-OMat: up to 12 hops that still have no saddle, and may decide the easiest path or the barrier that was asked for, get such bands from two starts, and keep the lower. Those have 7 to 35 images between their ends, whatever number the run has set, and springs of 5 eV/Å². FIRE moves them whole for up to 250 steps, and only then do their top images climb, by BFGS. They are given up 220 minutes into the search, and in this potential the search's other two limits on time are 180 minutes longer than usual. In the supercell the potential has 2.47 eV for the saddle that limits its own easiest path, and on the same structures, with no atom moved, a second potential, MACE-MPA-0, has 2.37 eV.", "The remaining notes are on the crystal's structure and ground state.", "The magnetic order is undecided, since the lowest states are too close to rank with confidence.", "In its magnetic order, a distortion shifts atoms by up to 0.02 Å, which is averaged out in the structure that is given."]}, "run_times": {"this_calculation": ["The learned potential PET-OMat, relaxations and nudged elastic bands for an interstitial's hops, then single points of the smaller cell in MACE-MPA-0 (65 atoms, at least 19 paths, minima and saddles relaxed again with 321 atoms): 2.4 h on 16 vCPUs (Intel Xeon)."]}}